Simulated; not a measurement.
{"formula": "Ba3Gd4O9", "space_group": "R32", "property": "electric field gradients and quadrupole couplings", "method": {"name": "r²SCAN", "program": "dft", "known_error": "In our tests on 74 crystals, none a known magnet or with a U, 83 quadrupole couplings lay typically 10% from the measured ones, but small ones can be far off, and in four salts with nearly degenerate d orbitals Fe's Mössbauer splittings were mostly 1.6 to 3 times too large."}, "notes": ["The gradients are for atoms at rest. Vzz is the tensor's principal value of largest size. A coupling is the size of eQVzz/h, for the isotope's tabulated quadrupole moment Q (Stone, IAEA, INDC(NDS)-0833, 2021). A site's number counts its element's sites in the structure's order.", "Spin–orbit coupling is left out, which can move the gradients at and beside Gd. In our tests it moved some heavy elements' by next to nothing, and Bi's in Bi₂Se₃ by over half.", "The gradient at Gd1 and Gd2 is less sure than the known error says: in our tests on three metals, Gd's was 0.4 to 1.6 times the measured one.", "The gradients are those of the magnetic state, whose order, uneven filling of the orbitals or slight distortion can give a site a gradient or an asymmetry that the structure's symmetry forbids. Where it makes a site's atoms differ, the largest is given. An NQR line leaves out the hyperfine field of that order, which would split it.", "The remaining notes are on the crystal's structure and ground state.", "The gap in r²SCAN is typically 20 to 30% too narrow, by our tests.", "r²SCAN can choose the wrong magnetic order, or give one to a crystal that really has none."], "caution": "The crystal's structure or ground state is in some doubt; see the notes after the results.", "structure": {"cell": {"a": 6.166, "c": 25.814}, "sites": [["Ba", "3a", 0, 0, 0], ["Ba", "6c", 0, 0, 0.4163], ["Gd", "6c", 0, 0, 0.1557], ["Gd", "6c", 0, 0, 0.2818], ["O", "9d", 0.4266, 0, 0], ["O", "18f", 0.0134, 0.5805, 0.4438]], "relaxed_in": "r²SCAN", "starting_structure": "a calculated one, made by putting other elements into a structure from the Materials Project or the Crystallography Open Database and relaxing it with the learned potential PET-OMat"}, "values": {"sites": {"Ba1": {"Vzz_1e21_V_per_m2": 17.7, "asymmetry": 0.0, "isotope": "137Ba", "quadrupole_coupling_size_MHz": 101, "highest_NQR_line_MHz": 50.4}, "Ba2": {"Vzz_1e21_V_per_m2": 11.8, "asymmetry": 0.0, "isotope": "137Ba", "quadrupole_coupling_size_MHz": 67.4, "highest_NQR_line_MHz": 33.7}, "Gd1": {"Vzz_1e21_V_per_m2": -10.5, "asymmetry": 0.0, "isotope": "155Gd", "quadrupole_coupling_size_MHz": 322, "highest_NQR_line_MHz": 161}, "Gd2": {"Vzz_1e21_V_per_m2": -9.41, "asymmetry": 0.0, "isotope": "155Gd", "quadrupole_coupling_size_MHz": 289, "highest_NQR_line_MHz": 144}, "O1": {"Vzz_1e21_V_per_m2": -2.43, "asymmetry": 0.23, "Vzz_axis": "at 13° to its shortest bond (to Gd)", "isotope": "17O", "quadrupole_coupling_size_MHz": 1.5, "highest_NQR_line_MHz": 0.447}, "O2": {"Vzz_1e21_V_per_m2": -2.12, "asymmetry": 0.19, "Vzz_axis": "at 13° to its shortest bond (to Gd)", "isotope": "17O", "quadrupole_coupling_size_MHz": 1.31, "highest_NQR_line_MHz": 0.39}}}, "ground_state": {"method": "r²SCAN", "program": "dft", "energy_above_hull_meV_per_atom": 33, "magnetic_order": "antiferromagnetic", "kind_of_order_is_decided_in_this_method": false}, "notes_on_the_results": {"notes": ["By Löwdin's projections, O1's p orbital along the axis of Vzz holds 1.67 electrons, and the two across it 1.65 each on average; O2's p orbital along the axis of Vzz holds 1.66 electrons, and the two across it 1.66 each on average. These counts move charge from anions to cations, so they compare only between sites with like neighbours, and to about 0.03 electron. In our tests an imbalance of under 0.2 electron followed the gradient poorly.", "The remaining notes are on the crystal's structure and ground state.", "The magnetic order is undecided, since the lowest states are too close to rank with confidence.", "The gap depends on the order: in r²SCAN and on the same k-points, another state, with a net moment of 14.0 μB per formula unit, has a gap that is 0.19 eV narrower."]}, "run_times": {"this_property": ["r²SCAN single point with electric field gradients (16 atoms, 196 k-points, spin-polarised): 39 s on 16 vCPUs (AMD EPYC).", "r²SCAN single point (16 atoms, 196 k-points, spin-polarised): 46 s on 16 vCPUs (AMD EPYC).", "Together these used 23 vCPU-minutes."]}}